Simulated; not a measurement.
{"formula": "WN", "space_group": "Pm-3m", "property": "plasma frequency and Fermi velocity", "method": {"name": "r²SCAN", "program": "The DFT code and BoltzTraP2 26.3.1", "known_error": "In our tests on 28 metals, its plasma frequencies missed the measured ones by 13% in the median and were mostly too high, most of all in the magnets Fe and FeSn, at 1.7 and 2.6 times the measured."}, "notes": ["BoltzTraP2 interpolated the bands from 140 irreducible k-points. The sums over the Fermi surface are at 300 K, without spin–orbit coupling. The plasma frequency is Drude's, unscreened. All electrons are taken to have one mean free path λ, which isn't calculated. Correlations that make electrons heavier are left out."], "values": {"plasma_frequency_eV": 5.46, "rms_fermi_velocity_1e5_m_per_s": 7.15, "resistivity_times_mean_free_path_1e-16_ohm_m2": 12.0}, "structure": {"cell": {"a": 4.101}, "sites": [["W", "3c", 0, 0.5, 0.5], ["N", "3d", 0.5, 0, 0]], "relaxed_in": "r²SCAN", "starting_structure": "a calculated one from the Open Quantum Materials Database"}, "ground_state": {"method": "r²SCAN", "program": "dft", "energy_above_hull_meV_per_atom": 0, "magnetic_order": "none"}, "run_times": {"this_property": ["r²SCAN single point with band energies, 3 runs (6 atoms, 686 k-points): from 5 s (bands at 56 k-points) to 10 s (bands at 320 k-points) on 4 vCPUs (AMD EPYC), summing to 23 s.", "BoltzTraP2, band interpolation and Boltzmann transport, 2 runs (6 atoms, 4 bands): 6 s (140 irreducible k-points) and 7 s (56 irreducible k-points) on 4 vCPUs (AMD EPYC).", "Together these used 2.4 vCPU-minutes."]}}